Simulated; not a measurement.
{"material": "amorphous SiO₂/largely crystalline HfO₂ with an oxide layer of 75% Nd and 25% In", "family": "dipole layers between amorphous silica and largely crystalline hafnia", "design": {"dopant": "In", "codopant": "Nd", "share": 75}, "added_cations_1e14_per_cm2": {"In": 1.81, "Nd": 5.44}, "method": "Learned potentials made this structure. NEP89 quenched the two films, and PET-MAD relaxed them, and then, with every mass set to 25 u, melted the middle of the stack at 5000 K, held it at 3200 K for 4.5 ps, cooled it to 1400 K in 9 ps and then to 100 K, and relaxed it. r²SCAN in our DFT code at 500 eV (PAW, Γ point, dipole correction) then relaxed it for up to 12 steps, towards 0.12 eV/Å. Atoms tagged 0 stayed where the potentials put them, and those tagged 2 moved as one body. The undoped stacks' and crystalline oxides' values were calculated beforehand in our DFT code, with the same PAW files. A threshold shift is the vacuum step of a blank, which is the same stack with a layer of HfO₂, less this stack's. The learned potential is poor for open 4f shells, so it melted La in place of Nd, and only the DFT relaxation tells the two apart. There Nd is trivalent, with its 4f electrons held in the core, so their levels are left out of the gap.", "check_against_measurements": "This method missed its check: for six elements, differences between mean shifts were 0.32 V off, where 0.25 was allowed and predicting no change gives 0.44. That supports a large change's direction, and not its size. The other quantities are unchecked. No measured shift was compared for In. No measured shift was compared for Nd.", "limits": "There is no silicon channel, gate metal or fixed charge, and the layer was put at the interface by hand. The potentials have no explicit long-range electrostatics. PET-MAD's energies favour large dipoles more than r²SCAN's do, so it probably exaggerates differences between layers. The slab's free faces can set its gap. The melt's height is fixed by an assumed volume for each oxide, which the added thickness mostly repeats.", "note": "This is one small glass. Its step scatters from glass to glass by 0.6 to 1.2 V, depending on the layer, so only the mean of many is a prediction. A state's shares are as our DFT code divides it among the atoms, and another division would give other shares.", "caution": "Some of these results are doubtful; see the notes after them.", "zero_of_the_shifts": "The blank only adds HfO₂ to HfO₂, which should shift nothing, yet its vacuum step lies 0.26 ± 0.05 V from that of the stack with no layer, for an unknown cause. So the zero of these shifts is unsure by about that much, and those from the blank were mostly more negative than the measured ones.", "threshold_shift_of_all_cells_V": {"mean": -0.506, "standard_error": 0.07, "cells": 128, "mean_from_the_stack_with_no_layer": -0.242}, "r2SCAN": {"vacuum_step_hafnia_less_silica_eV": -1.157, "slab_gap_eV": 3.548, "highest_filled_state_shares": {"O": 0.93, "Si": 0.01, "Hf": 0.01, "In": 0.01, "Nd": 0.05}, "lowest_empty_state_shares": {"O": 0.53, "Si": 0.04, "Hf": 0.06, "In": 0.34, "Nd": 0.03}, "threshold_shift_V": 0.383, "largest_force_left_eV_per_angstrom": 0.069, "dopants": {"In": {"effective_coordination_number": 4.33, "oxygen_bond_angstrom": 2.105, "share_of_its_oxygens_on_Si": 0.44, "share_of_its_oxygens_on_Hf": 0.56}, "Nd": {"effective_coordination_number": 4.9, "oxygen_bond_angstrom": 2.382, "share_of_its_oxygens_on_Si": 0.35, "share_of_its_oxygens_on_Hf": 0.54}}, "Si_O_Si_bridges": 43, "oxygens_on_one_Si": 10, "O_O_bonds": 0}, "structure_from_the_learned_potentials": {"cell_angstrom": [10.5, 10.5, 29.0], "elements": "O O O O O O Si O O O O Si O Si O O O O O O Si Si O O O Si O O Si Si O O Si O O O Si Si O O O Si O Si O Si O O O O O Si Si Si O O Si Si O Si O Si O Si O O O Si O O O Si O O O Hf O O O Hf Hf Hf O O O Hf Hf O O O O O O O O O O O Hf O O Hf O Hf O Hf O O Hf Hf O O Hf O O Hf Hf Hf O O O O O Hf Hf Hf O O O O O O Hf O O O Hf Hf O O Hf Hf O O In O In O Nd O Nd O O O O Nd Nd O O O O Nd Nd O", "tags": "10001101011011010100010001101011110100110100101110011000110110110010001012112222121121221212222111111221211221212112211222212111121221121112221211111111111111111111", "positions_angstrom": [[10.147, 4.177, 12.57], [0.661, 9.747, 8.067], [6.392, 0.08, 5.802], [7.056, 6.276, 7.692], [9.458, 1.545, 11.622], [6.472, 4.534, 9.558], [3.548, 4.322, 8.314], [4.097, 5.875, 17.754], [1.014, 5.761, 5.444], [1.947, 8.895, 10.33], [6.003, 8.555, 12.896], [2.032, 4.522, 5.743], [5.73, 6.334, 11.308], [6.86, 9.38, 9.827], [0.21, 8.219, 5.949], [8.578, 2.186, 9.35], [8.786, 9.761, 6.792], [3.907, 5.306, 9.544], [6.623, 9.384, 8.216], [3.448, 2.837, 8.961], [7.683, 5.137, 8.622], [5.245, 7.847, 11.683], [4.848, 4.446, 7.344], [6.923, 8.059, 5.866], [3.56, 4.6, 5.091], [10.281, 6.13, 9.449], [4.766, 3.927, 11.641], [0.083, 6.417, 7.855], [1.62, 10.094, 9.313], [8.781, 2.547, 7.816], [7.152, 0.372, 10.494], [1.967, 5.305, 12.302], [2.662, 8.964, 11.797], [3.643, 7.685, 11.957], [0.452, 0.403, 5.688], [1.455, 2.79, 11.454], [10.4, 6.648, 6.245], [6.131, 1.59, 6.369], [0.651, 4.875, 10.03], [8.563, 6.659, 12.479], [1.228, 3.154, 5.294], [0.927, 4.338, 11.543], [7.602, 1.926, 6.928], [0.953, 1.858, 6.255], [10.356, 7.33, 10.542], [5.069, 4.354, 5.738], [8.737, 5.714, 9.661], [7.179, 2.653, 11.741], [10.347, 5.254, 14.843], [2.431, 1.623, 6.864], [10.278, 2.245, 7.309], [0.551, 1.432, 11.488], [8.085, 1.732, 10.82], [3.51, 1.493, 8.056], [5.62, 2.829, 5.417], [5.017, 1.381, 7.523], [9.042, 7.79, 11.459], [0.048, 3.713, 14.173], [8.871, 6.285, 5.759], [5.209, 4.993, 10.521], [0.824, 0.753, 10.068], [7.275, 6.494, 6.1], [5.44, 8.867, 10.414], [0.188, 9.652, 13.264], [2.263, 4.556, 7.355], [8.531, 4.134, 7.684], [7.998, 8.369, 10.334], [10.399, 9.663, 6.621], [6.222, 5.468, 5.345], [3.064, 0.186, 8.866], [9.522, 9.124, 12.29], [7.186, 9.444, 6.681], [1.461, 8.557, 12.962], [4.089, 10.281, 23.897], [0.188, 9.284, 19.924], [9.469, 7.522, 19.801], [9.326, 2.634, 21.895], [7.586, 7.841, 23.851], [7.592, 10.284, 23.9], [5.837, 3.882, 23.479], [5.626, 7.646, 19.791], [7.588, 1.223, 22.374], [9.435, 10.314, 17.345], [7.64, 1.192, 20.258], [4.087, 2.588, 23.846], [0.684, 9.425, 16.568], [4.092, 6.468, 22.373], [9.339, 0.104, 22.086], [4.258, 8.412, 15.963], [4.086, 5.031, 23.905], [0.987, 7.537, 15.711], [2.332, 2.628, 21.894], [0.592, 5.028, 23.909], [9.334, 7.882, 21.894], [5.841, 0.105, 22.082], [7.18, 3.83, 19.356], [5.954, 1.47, 17.834], [7.584, 6.73, 20.281], [2.276, 2.191, 19.821], [9.307, 5.257, 18.407], [9.95, 7.846, 17.799], [5.841, 9.133, 23.472], [5.834, 2.631, 21.891], [6.022, 2.234, 19.64], [7.587, 5.033, 23.909], [9.34, 3.613, 19.585], [8.248, 6.823, 16.227], [0.582, 2.586, 23.85], [9.336, 3.883, 23.484], [7.978, 8.593, 17.223], [5.84, 5.352, 22.089], [4.178, 1.485, 20.326], [7.589, 6.471, 22.379], [4.043, 6.468, 20.259], [7.122, 3.7, 15.811], [2.342, 9.13, 23.472], [0.592, 6.465, 22.377], [9.348, 0.327, 19.371], [2.3, 0.339, 18.971], [2.348, 7.877, 21.887], [7.581, 2.59, 23.852], [4.096, 7.839, 23.845], [9.34, 5.356, 22.097], [2.242, 9.04, 19.83], [4.088, 1.219, 22.372], [2.476, 5.314, 19.222], [2.202, 8.365, 17.973], [8.129, 9.119, 19.269], [0.352, 1.423, 20.31], [0.597, 7.836, 23.844], [4.347, 9.135, 19.575], [2.34, 5.35, 22.087], [9.34, 9.134, 23.477], [6.328, 7.651, 17.929], [0.77, 6.619, 20.232], [0.59, 10.277, 23.902], [10.141, 6.105, 16.754], [2.999, 6.959, 16.552], [0.948, 3.883, 19.656], [2.337, 0.102, 22.083], [0.588, 1.218, 22.376], [2.338, 3.882, 23.479], [4.947, 2.153, 13.929], [5.841, 7.88, 21.887], [1.317, 6.58, 13.809], [3.032, 6.033, 14.815], [5.957, 7.977, 14.831], [1.554, 3.274, 14.348], [5.044, 1.426, 11.944], [2.157, 0.068, 16.259], [7.883, 1.666, 16.132], [0.885, 0.518, 12.771], [6.959, 9.59, 15.858], [3.385, 10.336, 12.051], [9.3, 2.83, 14.612], [7.612, 4.733, 13.475], [4.137, 10.347, 17.288], [3.46, 3.609, 19.05], [10.252, 9.709, 14.788], [6.023, 5.908, 14.728], [1.501, 5.66, 17.514], [6.481, 5.247, 17.209], [3.685, 4.024, 13.84], [9.218, 2.189, 18.3]]}, "structure_after_r2SCAN": {"cell_angstrom": [10.5, 10.5, 29.0], "elements": "O O O O O O Si O O O O Si O Si O O O O O O Si Si O O O Si O O Si Si O O Si O O O Si Si O O O Si O Si O Si O O O O O Si Si Si O O Si Si O Si O Si O Si O O O Si O O O Si O O O Hf O O O Hf Hf Hf O O O Hf Hf O O O O O O O O O O O Hf O O Hf O Hf O Hf O O Hf Hf O O Hf O O Hf Hf Hf O O O O O Hf Hf Hf O O O O O O Hf O O O Hf Hf O O Hf Hf O O In O In O Nd O Nd O O O O Nd Nd O O O O Nd Nd O", "tags": "10001101011011010100010001101011110100110100101110011000110110110010001012112222121121221212222111111221211221212112211222212111121221121112221211111111111111111111", "positions_angstrom": [[10.275, 4.271, 12.526], [0.661, 9.747, 8.067], [6.392, 0.08, 5.802], [7.056, 6.276, 7.692], [9.479, 1.555, 11.616], [6.477, 4.518, 9.552], [3.548, 4.322, 8.314], [4.458, 6.14, 17.543], [1.014, 5.761, 5.444], [2.013, 8.902, 10.309], [6.14, 8.602, 12.764], [2.032, 4.522, 5.743], [5.707, 6.253, 11.371], [6.865, 9.378, 9.823], [0.21, 8.219, 5.949], [8.573, 2.155, 9.341], [8.786, 9.761, 6.792], [3.916, 5.305, 9.546], [6.623, 9.384, 8.216], [3.448, 2.837, 8.961], [7.683, 5.137, 8.622], [5.301, 7.816, 11.655], [4.848, 4.446, 7.344], [6.923, 8.059, 5.866], [3.56, 4.6, 5.091], [10.285, 6.144, 9.438], [4.748, 3.816, 11.576], [0.083, 6.417, 7.855], [1.628, 10.091, 9.302], [8.781, 2.547, 7.816], [7.111, 0.378, 10.53], [2.124, 5.311, 12.184], [2.77, 9.056, 11.744], [3.707, 7.752, 11.984], [0.452, 0.403, 5.688], [1.47, 2.812, 11.341], [10.4, 6.648, 6.245], [6.131, 1.59, 6.369], [0.694, 4.908, 9.973], [8.636, 6.746, 12.48], [1.228, 3.154, 5.294], [1.028, 4.371, 11.465], [7.602, 1.926, 6.928], [0.953, 1.858, 6.255], [10.387, 7.357, 10.504], [5.069, 4.354, 5.738], [8.744, 5.714, 9.662], [7.24, 2.687, 11.751], [10.565, 5.323, 14.772], [2.431, 1.623, 6.864], [10.278, 2.245, 7.309], [0.571, 1.467, 11.438], [8.1, 1.726, 10.819], [3.51, 1.493, 8.056], [5.62, 2.829, 5.417], [5.017, 1.381, 7.523], [9.099, 7.853, 11.434], [0.247, 3.784, 14.101], [8.871, 6.285, 5.759], [5.209, 4.944, 10.514], [0.801, 0.734, 10.043], [7.275, 6.494, 6.1], [5.466, 8.746, 10.326], [0.272, 9.719, 13.189], [2.263, 4.556, 7.355], [8.531, 4.134, 7.684], [8.059, 8.419, 10.298], [10.399, 9.663, 6.621], [6.222, 5.468, 5.345], [3.064, 0.186, 8.866], [9.607, 9.206, 12.21], [7.186, 9.444, 6.681], [1.561, 8.666, 12.887], [4.373, 10.583, 23.627], [0.493, 9.551, 19.659], [9.744, 7.754, 19.539], [9.609, 2.937, 21.625], [7.869, 8.143, 23.581], [7.875, 10.586, 23.629], [6.12, 4.184, 23.209], [5.905, 7.93, 19.507], [7.872, 1.526, 22.104], [9.734, 10.602, 17.142], [7.919, 1.497, 19.993], [4.37, 2.89, 23.576], [0.989, 9.638, 16.38], [4.375, 6.771, 22.103], [9.622, 0.407, 21.815], [4.566, 8.635, 15.758], [4.369, 5.334, 23.635], [1.281, 7.702, 15.524], [2.615, 2.93, 21.624], [0.875, 5.33, 23.639], [9.617, 8.184, 21.624], [6.124, 0.408, 21.812], [7.415, 4.092, 19.04], [6.186, 1.665, 17.594], [7.848, 7.004, 20.02], [2.56, 2.449, 19.539], [9.6, 5.594, 18.29], [10.249, 8.111, 17.568], [6.124, 9.436, 23.201], [6.118, 2.934, 21.621], [6.27, 2.5, 19.367], [7.87, 5.335, 23.639], [9.621, 3.87, 19.377], [8.536, 7.067, 16.025], [0.865, 2.888, 23.58], [9.619, 4.185, 23.214], [8.301, 8.874, 16.964], [6.124, 5.655, 21.819], [4.444, 1.751, 20.064], [7.872, 6.774, 22.109], [4.303, 6.78, 20.007], [7.521, 3.951, 15.68], [2.626, 9.433, 23.202], [0.876, 6.768, 22.107], [9.639, 0.583, 19.15], [2.585, 0.599, 18.662], [2.631, 8.18, 21.617], [7.864, 2.892, 23.582], [4.379, 8.141, 23.575], [9.623, 5.658, 21.827], [2.528, 9.3, 19.566], [4.372, 1.522, 22.102], [2.756, 5.576, 19.023], [2.504, 8.605, 17.72], [8.424, 9.385, 19.025], [0.642, 1.696, 20.05], [0.88, 8.139, 23.574], [4.643, 9.419, 19.26], [2.624, 5.652, 21.817], [9.623, 9.437, 23.207], [6.643, 7.946, 17.664], [1.073, 6.909, 19.985], [0.873, 10.58, 23.632], [10.443, 6.338, 16.58], [3.324, 7.171, 16.327], [1.215, 4.146, 19.432], [2.62, 0.404, 21.813], [0.871, 1.52, 22.106], [2.621, 4.184, 23.209], [5.109, 2.3, 14.053], [6.125, 8.183, 21.617], [1.548, 6.666, 13.65], [3.294, 6.166, 14.633], [6.299, 8.125, 14.713], [1.76, 3.36, 14.241], [5.198, 1.476, 12.085], [2.431, 0.252, 15.931], [8.156, 1.848, 16.055], [0.967, 0.598, 12.731], [7.249, 9.888, 15.635], [3.515, 10.424, 11.948], [9.553, 2.826, 14.504], [7.822, 4.781, 13.484], [4.403, 10.568, 17.019], [3.739, 3.878, 18.81], [10.335, 9.741, 14.712], [6.256, 6.058, 14.673], [1.816, 5.89, 17.314], [6.82, 5.54, 17.025], [3.814, 4.129, 13.755], [9.5, 2.477, 18.06]]}, "notes_on_the_results": {"known_limit": "Where our DFT code holds a lanthanide's 4f shell in the core, it uses pslibrary's PAW files with an added f projector. That projector was set by agreement with VASP, so a repeat in VASP isn't wholly independent. "}, "run_times": ["melt and quench of 2 cells with the learned potential PET-MAD, 64 runs (164 atoms): 2,383 to 6,488 s each on 4 vCPUs (AMD EPYC, Intel Xeon).", "r²SCAN relaxation in our DFT code, 128 runs (164 atoms): 178 to 1,226 s each on 16 vCPUs (AMD EPYC, Intel Xeon).", "HSE06 single point in our DFT code, 4 runs (164 atoms): 500 to 1,017 s each on 16 vCPUs (AMD EPYC, Intel Xeon)."]}